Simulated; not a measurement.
{"formula": "Mn2V3Te8", "space_group": "C2/m", "property": "band gap", "method": {"name": "HSE06, without phonons or spin–orbit coupling", "program": "dft", "known_error": "In our tests HSE06 left no gap in two magnets that are measured to have one of about 1 eV or more."}, "notes": ["The calculation keeps the crystal's symmetry, so it could miss a gap that needs orbitals or charges to order, or atoms to pair.", "The remaining notes are on the crystal's structure and ground state.", "r²SCAN+rVV10 can give a metal moments that are too large, or that the real one lacks, and can choose the wrong order."], "values": {"band_gap_eV": 0.0}, "structure": {"cell": {"a": 13.767, "b": 7.684, "c": 6.716, "beta": 108.46}, "sites": [["Mn", "4i", 0.2541, 0, 0.4872], ["V", "2a", 0, 0, 0], ["V", "4h", 0, 0.2291, 0.5], ["Te", "4i", 0.131, 0, 0.7593], ["Te", "4i", 0.3874, 0, 0.2624], ["Te", "8j", 0.1241, 0.2475, 0.2505]], "relaxed_in": "r²SCAN+rVV10", "starting_structure": "a calculated one from the Alexandria database"}, "ground_state": {"method": "r²SCAN+rVV10", "program": "dft", "energy_above_hull_meV_per_atom": 102, "band_gap_eV": 0.0, "band_gap_with_spin_orbit_eV": 0.0, "magnetic_order": "ferromagnetic"}, "notes_on_the_results": {"notes": ["Neither spin has a gap at the Fermi level in HSE06.", "The remaining notes are on the crystal's structure and ground state.", "The search of magnetic orders also led to another form, with space group Cm and 25.95 Å³ per atom, which is 8 meV per atom lower, and which the energy above the hull doesn't count."]}, "run_times": {"this_property": ["HSE06 single point with band energies (13 atoms, 48 k-points, bands at 9 k-points, spin-polarised): 4.1 min on 16 vCPUs (Intel Xeon).", "HSE06 single point with band energies (13 atoms, 48 k-points, bands at 9 k-points, spin-polarised): 2.1 min on 32 vCPUs (Intel Xeon).", "PBEsol+U single point, 2 runs (13 atoms, 9 k-points, spin-polarised): 15 to 35 s each on 4 vCPUs (Intel Xeon).", "PBEsol+U search for the lowest filling of the orbitals (13 atoms, 9 k-points, spin-polarised, light settings): 4.0 min on 4 vCPUs (Intel Xeon).", "Together these used 2.5 vCPU-hours."]}}